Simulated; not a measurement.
{"formula": "Ba2CaUO6", "space_group": "C2/m", "property": "point defect", "of": {"defect": "U vacancy"}, "method": {"name": "r²SCAN supercell at one k-point, searched from several starting structures in PBEsol, relaxed in VASP, given its energies by single points in our DFT code, corrected for its size, and set against HSE06's band edges", "program": "VASP 6.6.1 for the supercells' structures, with our DFT code for their energies, our DFT code for the band edges and the permittivity, and pydefect 0.10.1 for the correction", "known_error": "This sort of defect wasn't checked systematically, but donors' levels deeper than 0.1 eV were 0.4 eV from measured ones on average, and anion vacancies' 0.6 eV; formation energies were 0.5 eV off for Schottky and Frenkel pairs, nearly all in halides, and a like calculation of neutral oxygen vacancies was 0.8 eV off. All those tests but the oxygen vacancies' had VASP's energies for the supercells, and not our DFT code's. The cells weren't relaxed again in our DFT code, which would usually change the energies only slightly. A capture's relaxation and emission peak are more sensitive to that."}, "notes": ["Charges from +4 to −6 were calculated, in a supercell of 60 atoms whose images lie 10.6 Å apart. There, at one mean-value k-point, away from Γ, VASP relaxed 98 defect structures with PBEsol, and then, with r²SCAN, the best at each charge that the defect held. A relaxation stops, often at its first step in the second functional, once it is predicted to gain under 4 meV more in the first or 8 meV in the second, and that gain is counted. One that runs out of steps may have up to 50 meV left. The size correction (after Kumagai and Oba) uses a static permittivity of 14.0 to 19.5 by axis.", "The remaining notes are on the crystal's structure and ground state.", "Where empty 5f levels set the gap, that in r²SCAN can be far narrower than a hybrid functional's, and we haven't tested it against measurement.", "With spin–orbit coupling a gap in r²SCAN is usually too narrow, so it needn't be nearer the real one than the gap without."], "caution": "Some of these results are doubtful; see the notes after them.", "values": {"host_band_gap_eV": 4.11, "stable_charges": [4, 3, 2, 0, -2, -4, -6], "further_charges_may_be_stable": true, "transition_levels": [{"charges": "+4/+3", "above_valence_band_eV": 0.4, "below_conduction_band_eV": 3.72}, {"charges": "+3/+2", "above_valence_band_eV": 1.08, "below_conduction_band_eV": 3.03}, {"charges": "+2/0", "above_valence_band_eV": 1.96, "below_conduction_band_eV": 2.15}, {"charges": "0/-2", "above_valence_band_eV": 2.0, "below_conduction_band_eV": 2.11}, {"charges": "-2/-4", "above_valence_band_eV": 2.52, "below_conduction_band_eV": 1.59}, {"charges": "-4/-6", "above_valence_band_eV": 2.83, "below_conduction_band_eV": 1.28}], "formation_energy_with_fermi_level_at_valence_band_top_eV": {"+4": 0.73, "+3": 1.13, "+2": 2.21, "+1": 4.37, "0": 6.14, "-1": 8.24, "-2": 10.15, "-3": 12.83, "-4": 15.19, "-6": 20.85}, "formation_energy_with_fermi_level_in_mid_gap_eV": 6.04, "growth_for_these_energies": {"favours_the_defect": "most", "chemical_potentials_from_elements_at_0_K_eV": {"U": -13.16}, "in_equilibrium_with": ["O₂ gas at 1000 K and 1 bar", "solid CaO from the Materials Project", "solid BaO from the Materials Project"]}, "opposite_growth": {"chemical_potentials_from_elements_at_0_K_eV": {"U": -3.81}, "in_equilibrium_with": ["solid CaO from the Materials Project", "solid BaO from the Materials Project", "solid Ba₃CaU₂O₉ from Alexandria"], "adds_to_formation_energy_eV": 9.36}, "unpaired_electrons": {"+4": 0, "+3": 1, "+2": 0, "0": 0, "-2": 0, "-4": 0, "-6": 0}, "capture_of_a_carrier": {"charge_before": -1, "captures": "hole", "zero_phonon_line_eV": 2.1, "relaxation_energy_eV": null, "mean_phonon_energy_meV": null, "huang_rhys_factor": null, "classical_barrier_to_nonradiative_capture_eV": null, "emission_peak_if_radiative_eV": null, "emission_width_at_300_K_eV": null}}, "structure": {"cell": {"a": 10.617, "b": 6.117, "c": 6.193, "beta": 125.52}, "sites": [["Ba", "4i", 0.2502, 0, 0.7431], ["Ca", "2a", 0, 0, 0], ["U", "2d", 0, 0.5, 0.5], ["O", "4i", 0.2652, 0, 0.1902], ["O", "8j", 0.0413, 0.2621, 0.3063]], "relaxed_in": "r²SCAN", "starting_structure": "a calculated one from the Alexandria database"}, "ground_state": {"method": "r²SCAN", "program": "our DFT code", "energy_above_hull_meV_per_atom": 0, "magnetic_order": "none"}, "notes_on_the_results": {"notes": ["Those differ slightly, which adds to the error of any difference between the runs, and can by itself fail a check.", "Aligned by the mean electrostatic potential, HSE06's valence-band top lies 0.77 eV below r²SCAN's, and its conduction-band bottom 0.90 eV above r²SCAN's, whose gap is 2.44 eV with the supercell's settings. These values leave out spin–orbit coupling, which narrows the ground state's gap by 0.29 eV. Unless it is said below, a deep level stays put while those edges move, so its depth changes by that edge's shift.", "The formation energies and levels are from single points in our DFT code with r²SCAN, at the same k-point, on the structures that VASP relaxed: the perfect cell's and the defect's at charges of +4, +3, +2, +1, 0, −1, −2, −3, −4, −5 and −6, and also as the trapped hole distorts it. The elements' energies are our DFT code's too, as the chemical potentials are. The structures, the spins, the orbitals that decide which states count and the relaxation that follows a capture are VASP's. So are r²SCAN's own gap and band edges above, and the energy by which the perfect crystal traps a carrier, which therefore compares only roughly with the energies here.", "The level (+2/0) takes more than one electron at once (negative U), and there the charge +1 lies 0.20 eV higher. The level (0/−2) takes more than one electron at once, but there the charge −1 lies 0.10 eV higher, so near that a negative U isn't shown. The level (−2/−4) takes more than one electron at once (negative U), and there the charge −3 lies 0.16 eV higher. The level (−4/−6) takes more than one electron at once (negative U), and there the charge −5 lies 0.11 eV higher with its hole self-trapped (and its self-interaction taken out).", "At a charge of −6, its 6 nearest O (at first 2.09 Å away) move about 0.25 Å outwards. At a charge of −4, its 6 nearest O (at first 2.09 Å away) move by 0.1 to 0.3 Å outwards, and two O have formed a bond of 1.51 Å. At a charge of −2, one O atom nearby moves 2.0 Å, into the empty site, and then has 2 O at 1.48 Å. At a charge of 0, one O atom nearby moves 1.5 Å towards the site, and then has 2 O at 1.48 Å, while 2 other O atoms move 0.8 to 0.9 Å, and 5 atoms have between them formed 3 O–O bonds of 1.47 to 1.51 Å. At a charge of +2, one O atom nearby moves 1.8 Å, and then has 2 O at 1.47 Å, while one other O atom moves 1.8 Å, and 6 atoms have between them formed 4 O–O bonds of 1.47 Å.", "At a charge of −1 the defect can capture a hole from the valence-band top, which frees 2.10 eV. The energy that the atoms then give to phonons is uncertain, since before they move the captured carrier may lie partly in a band, so it isn't given, and nor is what follows from it. Any error in HSE06's gap passes into these energies. This capture is at the level (0/−1), 2.10 eV above the valence-band top and 2.01 eV below the conduction-band bottom. That isn't among the levels above, since the state at a charge of −1 misses being stable by 0.10 eV where it comes nearest. In that state, with one unpaired electron and 62% of the atoms' spin on one O, one O atom nearby moves 1.7 Å, and then has 2 O at 1.46 Å. The hole is taken from its band's edge, though by this method it first traps itself in this crystal, by 0.39 eV, which would lower the zero-phonon line by as much.", "At a charge of +4, +1, −2 and −4 at least one starting structure didn't settle, or rearranged the whole cell, and is left out. At a charge of −4 or above, the vacancy's holes can bond the anions around it in many ways. So further starting structures brought those anions together, or moved one towards the empty site. The most promising new structures, if any, were also relaxed in r²SCAN, and count where it finds them clearly lower. A still lower one isn't ruled out. Much of the conduction-band bottom lies on U, whose 5f levels r²SCAN misplaces, so the defect's levels are less sure than usual. At a charge of −6 the correction for the cell's size is 6.7 eV. It takes the charge as a point, and hasn't been tested here at so high a charge, so what rests on that state is less sure than usual.", "With the Fermi level at the valence-band top, the formation energy is 18.13 eV at a charge of −5. By these runs that charge is never stable.", "O₂ is taken as no richer than at 1000 K and 1 bar, and all else is at 0 K. With the Fermi level less than 0.64 eV below the conduction-band bottom its energy is below zero, so it would form until it had pushed the Fermi level back.", "The size correction reaches 6.7 eV, so the energy at a charge of −3, −4 and −6 is less sure. The level (+4/+3) lies inside r²SCAN's own valence band, and would leave the gap if it moved with that edge to HSE06's. By this method, the last hole at a charge of +4 is bound hardly more deeply, if at all, than one that traps itself in the perfect crystal, which gains 0.39 eV with its self-interaction avoided. So it may belong or pass to the host, and that charge may not be stable. Its structure at a charge of +4 and +3 isn't described here, and may differ by bonds that are broken or made. Only the nearest neighbours are listed, so longer bonds may be left out. HSE06 often makes so wide a gap too narrow, by a few tenths of an eV or, in the widest, by over 2 eV, so levels may lie further from one edge or both than is given, and one just inside the true gap may be missed. The edges' error also passes into the formation energies of charged states, and of those with a shallow or localised carrier.", "Another form of this crystal is 1 meV per atom lower, so this one may be unstable to a distortion that this supercell can't hold."]}, "run_times": {"this_property": ["Our DFT code, r²SCAN single point (10 atoms, 60 k-points): 7 s on 4 vCPUs (Intel Xeon).", "Our DFT code, HSE06 single point with band energies (10 atoms, 60 k-points, bands at 7 k-points): 62 s on 16 vCPUs (Intel Xeon).", "Our DFT code, r²SCAN single point with band energies (10 atoms, 5×5×5 k-mesh, bands at 4 k-points): 13 s on 4 vCPUs (Intel Xeon).", "Our DFT code, r²SCAN DFPT Γ-point phonons, permittivity and Born charges with their ground state (10 atoms, 108 k-points, 288-point k-mesh for the field's response in a reduced basis, 768-point k-mesh for the sum of the electric susceptibility): 11 min on 16 vCPUs (Intel Xeon).", "pydefect, finite-size charge corrections, 110 runs: 1 to 4 s each on 4 vCPUs, summing to 4.2 min.", "Our DFT code, r²SCAN single point, 13 runs (1 k-point): from 38 s (59 atoms, charged cell) to 4.7 min (59 atoms, spin-polarised, charged cell) on 4 vCPUs (Intel Xeon), summing to 33 min.", "Our DFT code, r²SCAN single point with band energies (10 atoms, 5×5×5 k-mesh, bands at 16 k-points): 26 s on 4 vCPUs (Intel Xeon).", "Its runs, timed or not, include those on the perfect crystal, and any on an element, but not those behind its hull of competing phases."]}}